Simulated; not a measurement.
{"formula": "CaAgP", "space_group": "P-62m", "property": "point defect", "of": {"defect": "Ag vacancy"}, "method": {"name": "HSE06 supercell at one k-point, with the atoms held where r²SCAN left them after a search in PBEsol, and corrected for its size", "program": "VASP 6.6.1, with our DFT code for the band gap and the permittivities, and pydefect 0.10.1 for the correction", "known_error": "This sort of defect wasn't checked systematically, but donors' levels deeper than 0.1 eV were 0.3 eV from measured ones on average, and anion vacancies' 0.5 eV; those tests had no host whose gap r²SCAN closes."}, "notes": ["A shallow level's depth isn't the hybrid's own, since the model takes its mass and permittivity from the study in r²SCAN."], "caution": "Some of these results are doubtful; see the notes after them.", "values": {"host_band_gap_eV": 0.15, "stable_charges": [0, -1], "transition_levels": [{"charges": "0/-1", "above_valence_band_eV": 0.02, "below_conduction_band_eV": 0.13, "kind": "shallow acceptor"}]}, "structure": {"cell": {"a": 7.031, "c": 4.184}, "sites": [["Ca", "3f", 0.4119, 0, 0], ["Ag", "3g", 0.7482, 0, 0.5], ["P", "1a", 0, 0, 0], ["P", "2d", "1/3", "2/3", 0.5]], "relaxed_in": "r²SCAN", "starting_structure": "a measured one from the Crystallography Open Database"}, "ground_state": {"method": "r²SCAN", "program": "our DFT code", "energy_above_hull_meV_per_atom": 0, "magnetic_order": "none"}, "notes_on_the_results": {"notes": ["Charges from +1 to −1 were calculated, in a supercell of 54 atoms whose images lie 10.9 Å apart. There, at one mean-value k-point, away from Γ, VASP relaxed seven defect structures with PBEsol, and then, with r²SCAN, the best at each charge that the defect held. A relaxation stops, often at its first step in the second functional, once it is predicted to gain under 4 meV more in the first or 8 meV in the second, and that gain is counted. One that runs out of steps may have up to 50 meV left. The size correction (after Kumagai and Oba) uses a static permittivity of 18 to 25 by axis, from our DFT code's perturbation theory with r²SCAN. That functional gives this crystal next to no gap, so the permittivity is a rough one, from a coarse k-mesh that avoids the points of high symmetry.", "VASP then ran HSE06 on two of the defect's structures and on the perfect cell, with the atoms held. Those are the states that were stable in r²SCAN or might become so, and the hybrid hasn't tested any other charge. The valence-band top is the perfect cell's highest level, moved by r²SCAN's step from its k-point to the true top, and the gap of 0.2 eV is HSE06's by our DFT code.", "As the Fermi level rises through the gap, the defect's charge goes from 0 to −1. (0/−1) is shallow: no deeper state of its hole was found, and a hydrogen-like model with a calculated band mass of 0.68 free-electron masses binds it by roughly 0.023 eV. No positive state was found to be stable in the gap.", "Counting from the valence-band top, the study from r²SCAN's energies, in the same gap, has (0/−1) shallow, about 0.023 eV from the valence-band top by a hydrogen-like model.", "At a charge of −1, its 4 nearest P (at first 2.68 to 2.74 Å away) move about 0.05 Å outwards, its 2 nearest Ag (at first 3.07 Å away) move about 0.05 Å inwards, and its 2 nearest Ca (at first 3.16 Å away) move about 0.1 Å inwards.", "In HSE06 some of the charge is in a band at a charge of 0, so that state is left out.", "These further numbers aren't settled. A state at a charge of 0 isn't counted, since some of the charge is in a band. If it is counted, then by HSE06's own states, at 0 and −1, (0/−1) lies 0.31 eV inside the valence band. The energy of so spread a hole depends on the cell. At its one k-point, the perfect crystal's highest filled level lies 0.55 eV below the valence-band top, and the hole gains up to 0.12 eV by exchange with itself.", "With so narrow a gap in r²SCAN the bands are far from parabolic, so the band mass is rough, and so is a shallow level's depth.", "In r²SCAN the crystal's bands meet or nearly do, so its step to the valence-band top is rough.", "The remaining notes are on the crystal's structure and ground state.", "The ground state's bands, in r²SCAN, touch or overlap only slightly, and that functional can close a real gap."]}, "run_times": {"this_property": ["Our DFT code, r²SCAN single point (9 atoms, 96 k-points): 9 s on 4 vCPUs (AMD EPYC).", "Our DFT code, HSE06 single point with band energies, 3 runs (9 atoms, 112 k-points): from 54 s (bands at 1 k-point) to 71 s (bands at 3 k-points) on 16 vCPUs (AMD EPYC), summing to 3.1 min.", "Our DFT code, r²SCAN single point with band energies (9 atoms, 112 k-points, bands at 4 k-points): 10 s on 4 vCPUs (AMD EPYC).", "Our DFT code, r²SCAN DFPT permittivity and Born charges with their ground state (9 atoms, 54 k-points): 4.7 min on 4 vCPUs (AMD EPYC).", "Our DFT code, r²SCAN DFPT Γ-point phonons with their ground state (9 atoms, 54 k-points): 16 min on 4 vCPUs (AMD EPYC).", "pydefect, finite-size charge corrections, 7 runs: 2 to 3 s each on 4 vCPUs, summing to 16 s.", "Its runs, timed or not, include those on the perfect crystal, and the semilocal search for the defect's structures."]}}